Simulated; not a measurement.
{"formula": "Sr3YIrO6", "space_group": "R-3c", "property": "dielectric response", "method": {"name": "r²SCAN perturbation theory, at 0 K", "program": "dft", "known_error": "In our tests against measurements, in r²SCAN, electronic permittivities under 5, in transition metals' compounds, were typically 10% off (4 crystals), and static ones under 20 were 4% off (85, mostly measured at room temperature)."}, "notes": ["The indices and the reflectance, at normal incidence, hold well below the gap and above the vibrations, and the polarisability is by Clausius and Mossotti's relation. A single permittivity is a mean over directions, and the single index and the reflectance follow from the mean electronic permittivity. The principal indices are listed lowest first, and the birefringence is their spread.", "Tensors have x along a and y in the plane of a and b, and a Born tensor is that of the atom at its site's listed position, with a row for each direction of the field.", "The listed frequencies are harmonic, at Γ and transverse, with each degenerate set given once. Stability away from Γ wasn't calculated.", "The values leave out spin–orbit coupling.", "The remaining notes are on the crystal's structure and ground state.", "In our tests on compounds of Rh, Ir, Pd, Pt or Au with oxygen or a halogen, the gap in r²SCAN was typically 30 to 50% narrower than HSE06's, which may itself be too wide.", "With spin–orbit coupling a gap in r²SCAN is usually too narrow, so it needn't be nearer the real one than the gap without."], "structure": {"cell": {"a": 9.774, "c": 11.408}, "sites": [["Sr", "18e", 0.369, 0, 0.25], ["Y", "6a", 0, 0, 0.25], ["Ir", "6b", 0, 0, 0], ["O", "36f", 0.0224, 0.1793, 0.3869]], "relaxed_in": "r²SCAN", "starting_structure": "a guess, made by putting other elements into another crystal's structure, and relaxing or resizing it with learned potentials"}, "values": {"static_permittivity": 13.4, "electronic_permittivity": 4.45, "ionic_permittivity": 8.95, "refractive_index": 2.11, "principal_refractive_indices": [2.04, 2.04, 2.244], "birefringence": 0.204, "reflectance_below_the_gap": 0.127, "electronic_polarisability_Å3_per_formula_unit": 20.1, "static_permittivity_tensor": [[12.6, 0, 0], [0, 12.6, 0], [0, 0, 15.0]], "electronic_permittivity_tensor": [[4.16, 0, 0], [0, 4.16, 0], [0, 0, 5.03]], "born_charges_e": [{"site": "Sr", "mean": 2.66, "tensor": [[2.68, 0, 0], [0, 2.94, 0.36], [0, 0.27, 2.35]]}, {"site": "Y", "mean": 3.6, "tensor": [[2.29, 0, 0], [0, 2.29, 0], [0, 0, 6.23]]}, {"site": "Ir", "mean": 0.93, "tensor": [[0.93, -0.04, 0], [0.04, 0.93, 0], [0, 0, 0.92]]}, {"site": "O", "mean": -2.08, "tensor": [[-1.63, 0.41, -0.19], [0.35, -2.26, 0.38], [-0.24, 0.44, -2.37]]}], "infrared_active_frequencies_cm-1": [115, 117, 124, 130, 145, 168, 204, 232, 245, 291, 335, 376, 394, 406, 463, 486, 524], "permittivity_that_each_adds": [0.21, 0.02, 0.0, 0.68, 3.24, 0.79, 0.05, 1.0, 0.02, 0.24, 0.28, 0.0, 1.22, 0.11, 0.17, 0.52, 0.39], "other_optical_frequencies_cm-1": [107, 116, 122, 124, 147, 156, 164, 181, 199, 207, 217, 226, 249, 287, 313, 365, 370, 393, 468, 481, 524, 544, 561, 567, 587], "highest_polar_longitudinal_frequency_cm-1": 601}, "ground_state": {"method": "r²SCAN", "program": "dft", "energy_above_hull_meV_per_atom": 0, "magnetic_order": "none"}, "notes_on_the_results": {"notes": ["Of the 8.95 that the ions add to the mean permittivity, 3.24 comes from the vibration at 145 cm⁻¹ (kinetic energy 46% Ir and 42% Sr), 1.22 from that at 394 cm⁻¹ (82% O and 11% Ir) and 1.00 from that at 232 cm⁻¹ (60% Y, 22% Ir and 15% O). The lowest vibration that adds 0.1 or more is at 115 cm⁻¹ (84% Sr), and adds 0.21. The polar vibrations' mean frequency, weighted by what each adds and taken over inverse squares, is 179 cm⁻¹.", "The lowest optical vibration's kinetic energy is 71% Sr and 23% Y, and the highest one's 100% O.", "The structure's symmetry forbids piezoelectricity."]}, "run_times": {"this_property": ["r²SCAN DFPT Γ-point phonons, permittivity and Born charges with their ground state (22 atoms, 54 k-points, further k-points of its own for the field's response): 50 s on 16 vCPUs (AMD EPYC)."]}}